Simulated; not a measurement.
{"formula": "NaVSi2O6", "space_group": "C2/c", "property": "relaxed structure and ground state", "method": {"name": "PBE", "program": "dft", "in_general": "The crystal is relaxed with density functional theory in a plane-wave PAW code, using PBE, a GGA functional, with spin. DFT starts from a learned potential's guess (PET-MAD or PET-OMat) where that lies near the starting structure, and from the starting structure too where the guess goes far. A few collinear magnetic orders are tried wherever a moment survives, and the relaxation keeps the starting symmetry unless such an order lowers it. All this is at 0 K, for perfectly ordered crystals, without zero-point energy, spin–orbit coupling, a Hubbard U or long-range dispersion forces."}, "values": {"volume_Å3_per_atom": 11.02, "density_g_per_cm3": 3.41, "formation_energy_eV_per_atom": -2.509, "band_gap_eV": 0.25, "least_direct_gap_eV": 0.27, "magnetic_order": "antiferromagnetic", "net_spin_moment_μB_per_formula_unit": 0.0, "largest_atomic_spin_moment_μB": 1.46}, "structure": {"cell": {"a": 9.783, "b": 8.79, "c": 5.349, "beta": 106.67}, "sites": [["Na", "4e", 0, 0.1996, 0.25], ["V", "4e", 0, 0.5931, 0.25], ["Si", "8f", 0.2086, 0.0912, 0.7608], ["O", "8f", 0.1162, 0.4189, 0.1469], ["O", "8f", 0.1361, 0.257, 0.6948], ["O", "8f", 0.1483, 0.0079, 0.9857]], "relaxed_in": "PBE", "starting_structure": "a measured one from the Crystallography Open Database", "before_relaxation": {"space_group": "C2/c", "cell": {"a": 9.634, "b": 8.741, "c": 5.296, "beta": 106.9}, "sites": [["Na", "4e", 0, 0.1986, 0.25], ["V", "4e", 0, 0.5949, 0.25], ["Si", "8f", 0.2082, 0.0906, 0.7608], ["O", "8f", 0.1153, 0.4205, 0.144], ["O", "8f", 0.139, 0.2569, 0.6946], ["O", "8f", 0.1476, 0.0092, 0.9868]]}}, "measured": ["Measured at 296 K: a = 9.634 Å, b = 8.741 Å, c = 5.296 Å and β = 106.90° (Ohashi et al., Acta Crystallographica C, 1994; COD 2010143). The relaxed volume is 3.3% larger. In the measured cell, the relaxed fractional coordinates put every atom within 0.03 Å of its measured place."], "notes_on_the_results": {"notes": ["Relaxed NaVSi₂O₆: space group C2/c, 20 atoms in the primitive cell, 11.02 Å³ per atom, 3.41 g/cm³", "Neighbours: Na has 8 O (6 at 2.38 to 2.44 and 2 at 2.85 Å). V has 6 O (2 at 1.95, 2 at 2.07 and 2 at 2.10 Å) [VO₆ octahedron, angles 83 to 95°]. Si has 4 O at 1.62 to 1.67 Å [SiO₄ tetrahedron, angles 105 to 118°]. O1 has 1 Si at 1.64 Å, 2 V at 2.07 and 2.10 Å and 1 Na at 2.38 Å. O2 has 1 Si at 1.62 Å, 1 V at 1.95 Å (Si–O–V 148°) and 1 Na at 2.42 Å. O3 has 2 Si at 1.66 and 1.67 Å (140° apart) and 2 Na at 2.44 and 2.85 Å. The shortest Na–Si distance is 3.06 Å, Si–Si 3.12 Å, V–V 3.14 Å, Na–V 3.24 Å and V–Si 3.27 Å.", "Formation energy: −2.509 eV per atom, from bcc Na (space group Im-3m), bcc V (space group Im-3m), Si (space group Fd-3m) and O₂ molecules.", "Magnetism: antiferromagnetic, with no net moment. Spins are opposed in all of the V–V pairs at 3.14 Å. The spins form alternating (1 1 −2) layers, 2.6 Å apart. The moments within atomic spheres, whose radii are about 0.4 of each atom's shortest bond and so grow with it, are V ±1.46 μB.", "This is the lowest state found from 11 collinear starts. On the structure relaxed from parallel spins, rougher runs with fewer k-points give the states these energies in meV per V, by the share of V–V pairs that are opposed: parallel, 0; half at 3.17 Å, none at 5.55 Å and half at 6.58 Å, +0.8; half at 3.17 Å, half at 5.55 Å and none at 6.58 Å, +0.9; this order (all at 3.17 Å, half at 5.55 Å and half at 6.58 Å), +1.6. With each relaxed and with the full k-points, this state lies 7.7 meV per V below parallel spins. The list leaves out further states, from +1.7 up.", "Band gap (PBE): 0.25 eV, indirect. The least direct gap is 0.27 eV. That is in the zone of the magnetic cell, which is twice as large as the crystal's primitive cell and folds its bands."]}, "run_times": {"this_calculation": ["PBE single point, 7 runs (20 atoms): from 6 s (90 k-points, light settings) to 16 s (90 k-points, spin-polarised, light settings) on 4 vCPUs (AMD EPYC), summing to 77 s.", "PBE single point, 12 runs (spin-polarised): from 8 s (40 atoms, 48 k-points, light settings) to 57 s (40 atoms, 224 k-points) on 16 vCPUs, summing to 3.9 min.", "PBE relaxation, 3 runs (spin-polarised): from 20 s (40 atoms, 54 k-points, 6 steps) to 35 s (20 atoms, 175 k-points, 13 steps) on 16 vCPUs (AMD EPYC), summing to 85 s.", "PBE single point with band energies, 3 runs (40 atoms, 224 k-points, spin-polarised): from 37 s (bands at 15 k-points) to 79 s (bands at 170 k-points) on 16 vCPUs (AMD EPYC), summing to 2.9 min.", "Together these used 2.3 vCPU-hours."]}}